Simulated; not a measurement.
{"formula": "ZrNiGa", "space_group": "P-62m", "property": "vacancy", "of": {"defect": "Zr vacancy", "charge": 0}, "method": {"name": "r²SCAN supercell, relaxed in a fixed cell", "program": "dft", "known_error": "In 25 pure metals the vacancy's energy was 0.3 eV from the measured one on average and up to 1.1 eV off; no alloy or metallic compound was checked, and of magnetic compounds only two oxides, whose O vacancies were 0.3 and 0.9 eV too high."}, "notes": ["It is in a supercell of 54 atoms that repeats every 9.7 Å.", "In the compound the chemical potential of Zr is at most its element's, and wherever it is lower, the vacancy costs less by as much."], "caution": "Some of these results are doubtful; see the notes after them.", "values": {"formation_energy_with_its_atom_put_in_its_element_eV": 3.72, "the_same_with_no_atom_moved_eV": 3.98, "element_as": "ω-Zr (space group P6/mmm, lower in r²SCAN than its usual form)", "change_of_net_moment_muB": 0.0}, "structure": {"cell": {"a": 6.851, "c": 3.441}, "sites": [["Zr", "3f", 0.4032, 0, 0], ["Ni", "1a", 0, 0, 0], ["Ni", "2d", "1/3", "2/3", 0.5], ["Ga", "3g", 0.7415, 0, 0.5]], "relaxed_in": "r²SCAN", "starting_structure": "a calculated one from the Materials Project"}, "ground_state": {"method": "r²SCAN", "program": "dft", "energy_above_hull_meV_per_atom": 0, "magnetic_order": "none"}, "notes_on_the_results": {"notes": ["Relaxing moves the nearest atoms: 5 Ni by 0.06 Å outwards; 6 Ga by 0.07 to 0.26 Å inwards.", "A learned potential (PET-OMat) gave DFT its first guess. It finds the crystal itself ready to distort, which may be its own error, so it didn't look for other minima, and one may be lower."]}, "run_times": {"this_property": ["The learned potential PET-OMat, relaxations of a supercell with a vacancy (53 atoms, 1 defect position): 30 s on 16 vCPUs (AMD EPYC).", "r²SCAN relaxation in a fixed cell, 2 runs (3×3×3 k-mesh, 5 steps): 56 s (54 atoms) and 73 s (53 atoms) on 16 vCPUs (AMD EPYC).", "r²SCAN single point, 5 runs: from 34 s (9 atoms, 1,050 k-points) to 2.7 min (53 atoms, 175 k-points) on 16 vCPUs (AMD EPYC), summing to 7.5 min.", "r²SCAN single point (9 atoms, 162 k-points): 16 s on 4 vCPUs (AMD EPYC).", "Together these used 2.7 vCPU-hours.", "Its runs, timed or not, include those on the perfect crystal, but not any shared ones behind its element's energy."]}}